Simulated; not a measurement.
{"formula": "CaAuBi2", "space_group": "I4/mmm", "property": "plasma frequency and Fermi velocity", "method": {"name": "r²SCAN+rVV10", "program": "The DFT code and BoltzTraP2 26.3.1", "known_error": "In our tests on 28 metals, its plasma frequencies missed the measured ones by 13% in the median and were mostly too high, most of all in the magnets Fe and FeSn, at 1.7 and 2.6 times the measured."}, "notes": ["BoltzTraP2 interpolated the bands from 638 irreducible k-points. The sums over the Fermi surface are at 300 K, without spin–orbit coupling. The plasma frequency is Drude's, unscreened. All electrons are taken to have one mean free path λ, which isn't calculated. Correlations that make electrons heavier are left out."], "structure": {"cell": {"a": 4.651, "c": 19.431}, "sites": [["Ca", "4e", 0, 0, 0.1353], ["Au", "4d", 0, 0.5, 0.25], ["Bi", "4c", 0, 0.5, 0], ["Bi", "4e", 0, 0, 0.345]], "relaxed_in": "r²SCAN+rVV10", "starting_structure": "a calculated one from the Alexandria database"}, "values": {"plasma_frequency_eV": 4.66, "rms_fermi_velocity_1e5_m_per_s": 6.87, "resistivity_times_mean_free_path_1e-16_ohm_m2": 16.9, "lowest_plasma_frequency_eV": 3.9, "highest_plasma_frequency_eV": 5.0, "resistivity_times_mean_free_path_along_best_axis_1e-16_ohm_m2": 15.1, "resistivity_times_mean_free_path_along_worst_axis_1e-16_ohm_m2": 22.0}, "ground_state": {"method": "r²SCAN+rVV10", "program": "dft", "energy_above_hull_meV_per_atom": 100, "magnetic_order": "none"}, "notes_on_the_results": {"notes": ["The plasma frequency is 5.00 eV in the ab plane and 3.90 along c, with a root mean square of 4.66. On their own k-mesh, these sums have 0.46 states per eV and atom at the Fermi level.", "The resistivity times λ is 15.1 × 10⁻¹⁶ Ω m² in the ab plane and 22.0 along c, with a harmonic mean of 16.9.", "The remaining notes are on the crystal's structure and ground state.", "Spin–orbit coupling takes the ground state's density of states at the Fermi level from 0.47 to 0.33 per eV per atom."]}, "run_times": {"this_property": ["r²SCAN+rVV10 single point with band energies (8 atoms, 243 k-points, bands at 46 k-points): 22 s on 4 vCPUs (AMD EPYC).", "r²SCAN+rVV10 single point with band energies, 6 runs (8 atoms, 243 k-points): from 8 s (bands at 108 k-points) to 29 s (bands at 638 k-points) on 16 vCPUs (AMD EPYC), summing to 93 s.", "BoltzTraP2, band interpolation and Boltzmann transport, 4 runs (8 atoms): from 6 s (5 bands, 46 irreducible k-points) to 10 s (6 bands, 638 irreducible k-points) on 4 vCPUs (Intel Xeon), summing to 29 s.", "Together these used 28 vCPU-minutes."]}}